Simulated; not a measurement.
{"formula": "PaOBr", "space_group": "R-3m", "property": "electric field gradients and quadrupole couplings", "method": {"name": "r²SCAN+rVV10", "program": "dft", "known_error": "In our tests on 74 crystals, none a known magnet or with a U, 83 quadrupole couplings lay typically 10% from the measured ones, but small ones can be far off, and in four salts with nearly degenerate d orbitals Fe's Mössbauer splittings were mostly 1.6 to 3 times too large."}, "notes": ["The gradients are for atoms at rest. Vzz is the tensor's principal value of largest size. A coupling is the size of eQVzz/h, for the isotope's tabulated quadrupole moment Q (Stone, IAEA, INDC(NDS)-0833, 2021).", "Spin–orbit coupling is left out, which can move the gradients at and beside Pa. In our tests it moved some heavy elements' by next to nothing, and Bi's in Bi₂Se₃ by over half.", "The remaining notes are on the crystal's structure and ground state.", "Few compounds of Pa have been made, so a missing competing phase is likelier than usual.", "A partly filled 5f shell has several states in r²SCAN, and a calculation can end in one that is up to 0.1 eV per atom above the lowest, with another gap and another ranking of the magnetic orders.", "r²SCAN puts the filled 5f levels of protactinium too high and the empty ones too low, so the real gap may be much wider than r²SCAN's, as it was by 1.5 to 2 eV in our tests of three dioxides.", "r²SCAN+rVV10 can choose the wrong magnetic order, or give one to a crystal that really has none."], "caution": "The crystal's structure or ground state is in some doubt; see the notes after the results.", "values": {"sites": {"Pa": {"Vzz_1e21_V_per_m2": null}, "O": {"Vzz_1e21_V_per_m2": 1.69, "asymmetry": 0.05, "isotope": "17O", "quadrupole_coupling_size_MHz": 1.05, "highest_NQR_line_MHz": 0.315}, "Br": {"Vzz_1e21_V_per_m2": 3.45, "asymmetry": 0.07, "Vzz_axis": "along c", "isotope": "79Br", "quadrupole_coupling_size_MHz": 25.7, "highest_NQR_line_MHz": 12.9}}}, "structure": {"cell": {"a": 3.927, "c": 29.987}, "sites": [["Pa", "6c", 0, 0, 0.2119], ["O", "6c", 0, 0, 0.1321], ["Br", "6c", 0, 0, 0.3856]], "relaxed_in": "r²SCAN+rVV10", "starting_structure": "a calculated one from the Alexandria database"}, "ground_state": {"method": "r²SCAN+rVV10", "program": "dft", "energy_above_hull_meV_per_atom": 12, "magnetic_order": "antiferromagnetic"}, "notes_on_the_results": {"notes": ["In 10²¹ V/m², Vzz comes out as +27.0 (asymmetry 0.02) at Pa. That isn't given as a value, since the f shell may be partly filled, and this calculation can't be relied on for which of its orbitals are filled.", "Among the atoms of Br, Vzz lies along 2 different directions.", "By Löwdin's projections, Br's p orbital along the axis of Vzz holds 1.74 electrons, and the two across it 1.76 each on average. These counts move charge from anions to cations, so they compare only between sites with like neighbours, and to about 0.03 electron. In our tests an imbalance of under 0.2 electron followed the gradient poorly.", "The gradients are those of the magnetic state, whose order, uneven filling of the orbitals or slight distortion can give a site a gradient or an asymmetry that the structure's symmetry forbids. Where it makes a site's atoms differ, the largest is given. Vzz runs from +2.46 to +3.45 at Br, from +25.6 to +27.0 at Pa and from +0.65 to +1.69 at O. An NQR line leaves out the hyperfine field of that order, which would split it.", "The remaining notes are on the crystal's structure and ground state.", "Learned potentials relaxed some other structures of this formula and put them higher, and DFT didn't calculate them, so one may still be lower.", "The ground state's moments on protactinium are the spins alone, without the orbital moments that spin–orbit coupling brings. The real moments on protactinium, and their order, may be quite different, or they may vanish.", "In its magnetic order, a distortion strains the crystal by up to 0.5% and shifts atoms by up to 0.06 Å, which is averaged out in the structure that is given."]}, "run_times": {"this_property": ["r²SCAN+rVV10 single point with electric field gradients (24 atoms, 80 k-points, spin-polarised): 1.9 min on 16 vCPUs (Intel Xeon).", "r²SCAN+rVV10 single point (24 atoms, 80 k-points, spin-polarised): 2.1 min on 16 vCPUs (Intel Xeon).", "Together these used 64 vCPU-minutes."]}}